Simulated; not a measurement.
{"formula": "Sc2Nb3Si4", "space_group": "Pnma", "property": "electric field gradients and quadrupole couplings", "method": {"name": "r²SCAN", "program": "dft", "known_error": "In our tests on 74 crystals, 83 quadrupole couplings of various elements lay typically 10% from the measured ones, and within 25% four times in five, though small ones can be far off."}, "notes": ["The gradients are for atoms at rest. Vzz is the tensor's principal value of largest size. A coupling is the size of eQVzz/h, for the isotope's tabulated quadrupole moment Q (Stone, IAEA, INDC(NDS)-0833, 2021). A site's number counts its element's sites in the structure's order."], "caution": "Some of these results are doubtful; see the notes after them.", "structure": {"cell": {"a": 6.697, "b": 13.108, "c": 6.894}, "sites": [["Sc", "8d", 0.0028, 0.0963, 0.1744], ["Nb", "4c", 0.3383, 0.25, 0.9943], ["Nb", "8d", 0.1635, 0.1253, 0.6761], ["Si", "4c", 0.2061, 0.25, 0.3646], ["Si", "4c", 0.4603, 0.25, 0.6131], ["Si", "8d", 0.1671, 0.5392, 0.4677]], "relaxed_in": "r²SCAN", "starting_structure": "a calculated one from the Materials Project"}, "values": {"sites": {"Sc": {"Vzz_1e21_V_per_m2": -1.24, "asymmetry": 0.59, "isotope": "45Sc", "quadrupole_coupling_size_MHz": 6.62, "highest_NQR_line_MHz": 1.37}, "Nb1": {"Vzz_1e21_V_per_m2": -3.16, "asymmetry": 0.0, "Vzz_axis": "at 19° to its shortest bond (to Si)", "isotope": "93Nb", "quadrupole_coupling_size_MHz": 24.4, "highest_NQR_line_MHz": 4.07}, "Nb2": {"Vzz_1e21_V_per_m2": -4.78, "asymmetry": 0.82, "Vzz_axis": "at 83° to its shortest bond (to Si)", "isotope": "93Nb", "quadrupole_coupling_size_MHz": 37.0, "highest_NQR_line_MHz": 5.82}, "Si1": {"Vzz_1e21_V_per_m2": 2.76, "asymmetry": 0.86}, "Si2": {"Vzz_1e21_V_per_m2": 2.07, "asymmetry": 0.31}, "Si3": {"Vzz_1e21_V_per_m2": -3.39, "asymmetry": 0.46}}}, "ground_state": {"method": "r²SCAN", "program": "dft", "energy_above_hull_meV_per_atom": 0, "magnetic_order": "none"}, "notes_on_the_results": {"notes": ["By Löwdin's projections, Nb1's d orbitals hold 4.44 electrons, and dxy + dx²−y² − (dxz + dyz)/2 − dz² is −0.06, with z along the axis of Vzz; Nb2's d orbitals hold 4.51 electrons, and dxy + dx²−y² − (dxz + dyz)/2 − dz² is −0.07, with z along the axis of Vzz. These counts move charge from anions to cations, so they compare only between sites with like neighbours, and to about 0.03 electron. A positive imbalance makes Vzz more positive, but uneven p orbitals, which aren't counted, often outweigh it.", "At Sc, Si1, Si2 and Si3, a coarser mesh of k-points may change the gradient by up to a quarter, or by 0.04 × 10²¹ V/m² where it is small.", "Where the asymmetry is near 1, Vzz's sign and axis say little."]}, "run_times": {"this_property": ["r²SCAN single point with electric field gradients, 2 runs (36 atoms): 21 s (100 k-points) and 26 s (180 k-points) on 16 vCPUs (AMD EPYC).", "r²SCAN single point (36 atoms, 144 k-points): 37 s on 16 vCPUs (AMD EPYC).", "Together these used 22 vCPU-minutes."]}}